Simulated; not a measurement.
{"formula": "C16H12O5S", "space_group": "P-1", "property": "electric field gradients and quadrupole couplings", "method": {"name": "r²SCAN+rVV10", "program": "dft", "known_error": "In our tests on 74 crystals, 83 quadrupole couplings of various elements lay typically 10% from the measured ones, and within 25% four times in five, though small ones can be far off."}, "notes": ["The gradients are for atoms at rest. Vzz is the tensor's principal value of largest size. A coupling is the size of eQVzz/h, for the isotope's tabulated quadrupole moment Q (Stone, IAEA, INDC(NDS)-0833, 2021). A site's number counts its element's sites in the structure's order.", "Our tests had no ²H. Where water or a CH₃, NH₃ or NH₄ group turns, a measured coupling is an average, and can be far smaller.", "The remaining notes are on the crystal's structure and ground state.", "In a crystal of molecules, the gap in r²SCAN+rVV10 was typically 35 to 45% narrower than by G₀W₀ in our tests."], "caution": "Some of these results are doubtful; see the notes after them.", "structure": {"cell": {"a": 7.303, "b": 8.649, "c": 11.125, "alpha": 88.65, "beta": 72.21, "gamma": 80.06}, "sites": [["C", "2i", 0.025, 0.1551, 0.3681], ["C", "2i", 0.0472, 0.0203, 0.8145], ["C", "2i", 0.1277, 0.0361, 0.1568], ["C", "2i", 0.1479, 0.9041, 0.604], ["C", "2i", 0.15, 0.5909, 0.3121], ["C", "2i", 0.1605, 0.1253, 0.2486], ["C", "2i", 0.1852, 0.9892, 0.6958], ["C", "2i", 0.2123, 0.5233, 0.1824], ["C", "2i", 0.215, 0.5881, 0.8652], ["C", "2i", 0.2334, 0.5322, 0.9802], ["C", "2i", 0.307, 0.3785, 0.1302], ["C", "2i", 0.2967, 0.478, 0.7677], ["C", "2i", 0.3235, 0.3808, 0.9981], ["C", "2i", 0.3919, 0.3274, 0.7829], ["C", "2i", 0.3847, 0.343, 0.5848], ["C", "2i", 0.4086, 0.2723, 0.8963], ["H", "2i", 0.0164, 0.5508, 0.3687], ["H", "2i", 0.0561, 0.2232, 0.4377], ["H", "2i", 0.0765, 0.0889, 0.8847], ["H", "2i", 0.1476, 0.7067, 0.8534], ["H", "2i", 0.1222, 0.7188, 0.31], ["H", "2i", 0.2617, 0.5528, 0.3578], ["H", "2i", 0.2365, 0.0115, 0.0649], ["H", "2i", 0.2533, 0.883, 0.5107], ["H", "2i", 0.3228, 0.0306, 0.6758], ["H", "2i", 0.2629, 0.2903, 0.5761], ["H", "2i", 0.4825, 0.1553, 0.9057], ["H", "2i", 0.5079, 0.6494, 0.5065], ["O", "2i", 0.1674, 0.6178, 0.092], ["O", "2i", 0.3105, 0.4972, 0.6429], ["O", "2i", 0.3951, 0.2626, 0.3268], ["O", "2i", 0.4738, 0.2516, 0.667], ["O", "2i", 0.4711, 0.8888, 0.8789], ["S", "2i", 0.3711, 0.214, 0.21]], "relaxed_in": "r²SCAN+rVV10", "starting_structure": "a measured one from the Crystallography Open Database"}, "values": {"sites": {"C1": {"Vzz_1e21_V_per_m2": 3.03, "asymmetry": 0.19}, "C2": {"Vzz_1e21_V_per_m2": 3.15, "asymmetry": 0.06}, "C3": {"Vzz_1e21_V_per_m2": 3.12, "asymmetry": 0.23}, "C4": {"Vzz_1e21_V_per_m2": 3.1, "asymmetry": 0.09}, "C5": {"Vzz_1e21_V_per_m2": 1.19, "asymmetry": 0.4}, "C6": {"Vzz_1e21_V_per_m2": -2.15, "asymmetry": 0.34}, "C7": {"Vzz_1e21_V_per_m2": 3.54, "asymmetry": 0.03}, "C8": {"Vzz_1e21_V_per_m2": -3.42, "asymmetry": 0.45}, "C9": {"Vzz_1e21_V_per_m2": 1.35, "asymmetry": 0.48}, "C10": {"Vzz_1e21_V_per_m2": 3.11, "asymmetry": 0.98}, "C11": {"Vzz_1e21_V_per_m2": 1.26, "asymmetry": 0.18}, "C12": {"Vzz_1e21_V_per_m2": -3.13, "asymmetry": 0.74}, "C13": {"Vzz_1e21_V_per_m2": 1.4, "asymmetry": 0.78}, "C14": {"Vzz_1e21_V_per_m2": -3.2, "asymmetry": 0.8}, "C15": {"Vzz_1e21_V_per_m2": -4.81, "asymmetry": 0.97}, "C16": {"Vzz_1e21_V_per_m2": 1.8, "asymmetry": 0.54}, "H1": {"Vzz_1e21_V_per_m2": 2.74, "asymmetry": 0.02, "isotope": "2H", "quadrupole_coupling_size_MHz": 0.19, "highest_NQR_line_MHz": 0.143}, "H2": {"Vzz_1e21_V_per_m2": 2.9, "asymmetry": 0.05, "isotope": "2H", "quadrupole_coupling_size_MHz": 0.2, "highest_NQR_line_MHz": 0.153}, "H3": {"Vzz_1e21_V_per_m2": 2.88, "asymmetry": 0.06, "isotope": "2H", "quadrupole_coupling_size_MHz": 0.199, "highest_NQR_line_MHz": 0.152}, "H4": {"Vzz_1e21_V_per_m2": 2.9, "asymmetry": 0.07, "isotope": "2H", "quadrupole_coupling_size_MHz": 0.2, "highest_NQR_line_MHz": 0.154}, "H5": {"Vzz_1e21_V_per_m2": 2.77, "asymmetry": 0.04, "isotope": "2H", "quadrupole_coupling_size_MHz": 0.192, "highest_NQR_line_MHz": 0.146}, "H6": {"Vzz_1e21_V_per_m2": 2.82, "asymmetry": 0.04, "isotope": "2H", "quadrupole_coupling_size_MHz": 0.195, "highest_NQR_line_MHz": 0.148}, "H7": {"Vzz_1e21_V_per_m2": 2.77, "asymmetry": 0.06, "isotope": "2H", "quadrupole_coupling_size_MHz": 0.191, "highest_NQR_line_MHz": 0.146}, "H8": {"Vzz_1e21_V_per_m2": 2.84, "asymmetry": 0.06, "isotope": "2H", "quadrupole_coupling_size_MHz": 0.196, "highest_NQR_line_MHz": 0.15}, "H9": {"Vzz_1e21_V_per_m2": 2.83, "asymmetry": 0.05, "isotope": "2H", "quadrupole_coupling_size_MHz": 0.196, "highest_NQR_line_MHz": 0.149}, "H10": {"Vzz_1e21_V_per_m2": 2.57, "asymmetry": 0.07, "isotope": "2H", "quadrupole_coupling_size_MHz": 0.177, "highest_NQR_line_MHz": 0.136}, "H11": {"Vzz_1e21_V_per_m2": 2.87, "asymmetry": 0.07, "isotope": "2H", "quadrupole_coupling_size_MHz": 0.198, "highest_NQR_line_MHz": 0.152}, "H12": {"Vzz_1e21_V_per_m2": 2.59, "asymmetry": 0.08, "isotope": "2H", "quadrupole_coupling_size_MHz": 0.179, "highest_NQR_line_MHz": 0.138}, "O1": {"Vzz_1e21_V_per_m2": 14.3, "asymmetry": 0.26, "Vzz_axis": "at 35° to its shortest bond (to C)", "isotope": "17O", "quadrupole_coupling_size_MHz": 8.85, "highest_NQR_line_MHz": 2.62}, "O2": {"Vzz_1e21_V_per_m2": 16.8, "asymmetry": 0.96, "Vzz_axis": "at 38° to its shortest bond (to C)", "isotope": "17O", "quadrupole_coupling_size_MHz": 10.4, "highest_NQR_line_MHz": 2.77}, "O3": {"Vzz_1e21_V_per_m2": 11.8, "asymmetry": 0.2, "Vzz_axis": "towards a neighbouring S", "isotope": "17O", "quadrupole_coupling_size_MHz": 7.29, "highest_NQR_line_MHz": 2.17}, "O4": {"Vzz_1e21_V_per_m2": -16.9, "asymmetry": 0.99, "isotope": "17O", "quadrupole_coupling_size_MHz": 10.5, "highest_NQR_line_MHz": 2.77}, "O5": {"Vzz_1e21_V_per_m2": 11.9, "asymmetry": 0.21, "Vzz_axis": "towards a neighbouring S", "isotope": "17O", "quadrupole_coupling_size_MHz": 7.38, "highest_NQR_line_MHz": 2.19}, "S": {"Vzz_1e21_V_per_m2": 1.2, "asymmetry": 0.55, "isotope": "33S", "quadrupole_coupling_size_MHz": 2.01, "highest_NQR_line_MHz": 1.05}}}, "ground_state": {"method": "r²SCAN+rVV10", "program": "dft", "energy_above_hull_meV_per_atom": 279, "magnetic_order": "none"}, "notes_on_the_results": {"notes": ["By Löwdin's projections, O1's p orbital along the axis of Vzz holds 1.27 electrons, and the two across it 1.67 each on average; O2's p orbital along the axis of Vzz holds 1.26 electrons, and the two across it 1.72 each on average; O4's p orbital along the axis of Vzz holds 1.83 electrons, and the two across it 1.44 each on average. These counts move charge from anions to cations, so they compare only between sites with like neighbours, and to about 0.03 electron. In our tests such counts followed large changes of a gradient, but not always those of about 10%.", "Where the asymmetry is near 1, Vzz's sign and axis say little."]}, "run_times": {"this_property": ["r²SCAN+rVV10 single point with electric field gradients (68 atoms, 60 k-points): 36 s on 16 vCPUs (Intel Xeon).", "r²SCAN+rVV10 single point (68 atoms, 60 k-points): 46 s on 16 vCPUs (AMD EPYC).", "Together these used 22 vCPU-minutes."]}}